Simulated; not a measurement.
{"formula": "Cu10Sb3", "space_group": "P6_3/m", "property": "Mössbauer parameters", "of": {"nucleus": "121Sb"}, "method": {"name": "r²SCAN", "program": "dft", "known_error": "In our tests its isomer shifts missed 16 measured ones by 0.5 mm/s on average, and its quadrupole couplings missed 83 measured ones of various elements, three of them Sb's, by 10% in the median."}, "notes": ["The parameters are for atoms at rest. Velocities are for the γ ray of 37.13 keV. The coupling is eQVzz, for the ground level's tabulated quadrupole moment Q of −543 mb (Stone, IAEA, INDC(NDS)-0833, 2021).", "The isomer shift is against InSb, from the density at the nucleus by a straight line that is fitted to the measured shifts of 16 sites. In our tests that line put InSb itself at +0.47 mm/s, and not at zero. How well it ranks similar crystals hasn't been tested.", "Spin–orbit coupling is left out, which can move the gradients at and beside Sb. In our tests it moved some heavy elements' by next to nothing, and Bi's in Bi₂Se₃ by over half."], "caution": "Some of these results are doubtful; see the notes after them.", "structure": {"cell": {"a": 10.01, "c": 4.256}, "sites": [["Cu", "2c", "1/3", "2/3", 0.25], ["Cu", "6h", 0.0233, 0.4414, 0.25], ["Cu", "6h", 0.1652, 0.0492, 0.25], ["Cu", "6h", 0.5046, 0.2954, 0.25], ["Sb", "6h", 0.1067, 0.7432, 0.25]], "relaxed_in": "r²SCAN", "starting_structure": "a calculated one from the Materials Project"}, "values": {"sites": {"Sb": {"isomer_shift_mm_per_s": 0.91, "quadrupole_coupling_mm_per_s": -1.97, "Vzz_1e21_V_per_m2": 4.49, "asymmetry": 0.8, "Vzz_axis": "at right angles to c"}}}, "ground_state": {"method": "r²SCAN", "program": "dft", "energy_above_hull_meV_per_atom": 86, "magnetic_order": "none"}, "notes_on_the_results": {"notes": ["At Sb, a coarser mesh of k-points changes the quadrupole coupling by 0.43 mm/s.", "By Löwdin's projections, Sb's valence shell holds 1.72 s and 4.06 p electrons, of which the p orbital along the axis of Vzz holds 1.32 electrons, and the two across it 1.37 each on average. These counts move charge from anions to cations, so they compare only between sites with like neighbours, and to about 0.03 electron. In our tests an imbalance of under 0.2 electron followed the gradient poorly. In a few test crystals an s electron was worth about −19 mm/s of shift, and a p electron +1."]}, "run_times": {"this_property": ["r²SCAN single point with electric field gradients, 2 runs (26 atoms): 14 s (160 k-points) and 24 s (300 k-points) on 16 vCPUs (AMD EPYC).", "r²SCAN single point (26 atoms, 300 k-points): 39 s on 16 vCPUs (AMD EPYC).", "Together these used 21 vCPU-minutes."]}}